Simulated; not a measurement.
{"formula": "Zr3Ga", "space_group": "Pm-3m", "property": "optical response and colour of a metal", "method": {"name": "r²SCAN", "program": "our DFT code", "known_error": "In our tests on 21 metals, its reflectance near 633 nm missed the measured one by 4 percentage points in the median, but by 19 to 28 in copper, TiN and AuAl₂, and in an earlier test by 38 in VN."}, "notes": ["The spectrum is that of independent particles, without local fields or spin–orbit coupling. The free electrons' damping isn't calculated, but taken as 0.1 eV. The transitions between bands are smeared by 0.1 eV, and their lifetimes, which would smooth peaks and dips, are left out.", "A reflectance is a flat surface's at normal incidence, and the colour is that of its mirror reflection in daylight. They and ε are means over polarisations. The film is free-standing and has that mean ε, and the sunlight is AM1.5G. The sphere is far smaller than the wavelength, and a value for a range is a mean over photon energy. The dip is the lowest clear local minimum from 390 to 750 nm, and its place is only rough.", "The lowest plasmon is taken as the first energy at which ε₁ rises through zero with an ε₂ under 2, or under 5 if that zero is sharp. The strongest peak of energy loss can lie far higher. Over 8 eV ε₁ often grazes zero, so the plasmon can be many eV wide, and another zero could have counted. Its energy hasn't been tested against measurement."], "caution": "The crystal's structure or ground state is in some doubt; see the notes after the results.", "structure": {"cell": {"a": 4.343}, "sites": [["Zr", "3c", 0, 0.5, 0.5], ["Ga", "1a", 0, 0, 0]], "relaxed_in": "r²SCAN", "starting_structure": "a calculated one from the Materials Project"}, "values": {"unscreened_plasma_energy_of_free_electrons_eV": 4.01, "lowest_plasmon_eV": 16.3, "interband_onset_eV": null, "reflectance_percent": {"450 nm": 59, "550 nm": 56, "633 nm": 55, "650 nm": 56}, "permittivity_at_633_nm": {"ε1": -1.4, "ε2": 20}, "dip_in_reflectance": {"wavelength_nm": 610, "reflectance_percent": 54}, "interband_ε2": {"0.5 eV": 73, "0.75 eV": 64, "1 eV": 53, "1.25 eV": 38, "1.5 eV": 33, "2 eV": 20, "3 eV": 16, "5 eV": 6.4}, "plasmonic_quality_−ε1/ε2_at_633_nm": 0.07, "colour_CIELAB": {"L*": 80, "a*": -1, "b*": -2, "C*": 2}, "sunlight_absorbed_by_an_opaque_piece_percent": 37, "daylight_through_a_10_nm_film_percent": 20, "absorption_of_a_small_sphere_in_water_um2_per_um3": {"400 to 700 nm": 14, "700 to 1350 nm": 4.0}, "mean_interband_ε2_from_800_to_2500_nm": 51}, "ground_state": {"method": "r²SCAN", "program": "our DFT code", "energy_above_hull_meV_per_atom": 47, "magnetic_order": "none"}, "notes_on_the_results": {"notes": ["The mean ε₁ first rises through zero at 0.71 eV, but with an ε₂ of 68 that is too damped to count as a plasmon. The lowest zero that is sharp, or has little loss, is the plasmon at 16.30 eV.", "Up to 8 eV, the mean ε₂ of the transitions between bands has a local peak of 9.4 at 7.0 eV. It is already over 1 at 0.3 eV, the lowest energy that is looked at, so no onset is given. A clear window, in which it stays under 1 just above the plasmon, is looked for only where the plasmon lies under 5 eV.", "The absorption of a small sphere of it in water has no strong, clear peak between 0.5 and 5 eV, but rises to 84 μm² per μm³ by 5 eV. The sphere's plasmon needs ε₁ near −3.5 and a small ε₂.", "The remaining notes are on the crystal's structure and ground state.", "Only estimates put some other structures of this formula higher, so one may still be lower. They rest partly on a stored DFT result in VASP's r²SCAN+D4, shifted by a fit to the scale of our DFT code's r²SCAN, and partly on a structure that a learned potential relaxed, and DFT didn't."]}, "run_times": {"this_property": ["Our DFT code, r²SCAN single point with independent-particle optics (4 atoms, 686 k-points, 65 bands, k·p interpolation between the k-points): 24 s on 4 vCPUs (Intel Xeon)."]}}